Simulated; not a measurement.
{"formula": "GeSe2", "space_group": "Ibam", "property": "spin–orbit splittings at the band edges", "method": {"name": "r²SCAN with spin–orbit coupling", "program": "dft", "known_error": "In our tests on 11 semiconductors with no atom heavier than tellurium, r²SCAN's split-off energies were typically 5% under the measured ones (in Carrier and Wei, arXiv:cond-mat/0403409), while its gaps are usually too narrow, and its spin splittings have had only one test against measurement (Sakano et al., arXiv:1205.3005)."}, "notes": ["The bands, and so the gap, were made self-consistent with spin–orbit coupling, with no atom moved.", "The crystal has an inversion, which with time reversal keeps every level twofold, so no band's spins are split.", "Coordinates of k are in the reciprocal axes of the conventional cell.", "The remaining notes are on the crystal's structure and ground state.", "The gap in r²SCAN+rVV10 is typically 20 to 30% too narrow, by our tests."], "caution": "The crystal's structure or ground state is in some doubt; see the notes after the results.", "values": {"r²SCAN_gap_without_the_coupling_eV": 1.18, "r²SCAN_gap_with_the_coupling_eV": 1.14, "valence_top_at": "Γ", "conduction_bottom_at": "zone-boundary point k = (0, 1, 0)", "valence_spin_splitting_meV": 0, "valence_spin_splitting_coefficient_α_eV_Å": 0, "conduction_spin_splitting_meV": 0, "conduction_spin_splitting_coefficient_α_eV_Å": 0}, "measured": ["Measured on GeSe2 (amorphous): optical gap 2.2 eV (optical absorption).", "Measured on GeSe2 (amorphous): optical gap 2.25 eV."], "structure": {"cell": {"a": 6.254, "b": 9.082, "c": 6.135}, "sites": [["Ge", "4a", 0, 0, 0.25], ["Se", "8j", 0.2165, 0.1319, 0]], "relaxed_in": "r²SCAN+rVV10", "starting_structure": "a calculated one from the Alexandria database"}, "ground_state": {"method": "r²SCAN+rVV10", "program": "dft", "energy_above_hull_meV_per_atom": 40, "magnetic_order": "none"}, "notes_on_the_results": {"notes": ["Without the coupling, neither edge is a threefold level that lies clear of the other bands, so no split-off energy is given.", "The remaining notes are on the crystal's structure and ground state.", "The crystal lies 40 meV per atom above another structure of this formula, one from the Materials Project in space group I-42d, whose strongest bonds, judged by their lengths, form a three-dimensional network."]}, "run_times": {"this_property": ["r²SCAN single point, 2 runs (6 atoms): 3 s (48 k-points) and 7 s (6×6×6 k-mesh) on 4 vCPUs (AMD EPYC).", "r²SCAN single point with band energies, 2 runs (6 atoms, 48 k-points): 5 s (bands at 15 k-points) and 8 s (bands at 77 k-points) on 4 vCPUs (AMD EPYC).", "r²SCAN+SOC single point with band energies (6 atoms, 48 k-points, with a search for the band edges over many further k-points): 6 s on 16 vCPUs (AMD EPYC).", "Together these used 3.1 vCPU-minutes."]}}